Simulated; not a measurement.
{"formula": "Ca3C3S", "space_group": "Cm", "property": "relaxed structure and formation energy", "method": {"name": "r²SCAN", "program": "dft", "known_error": "On alloys and other crystals with few anions or none in our tests, it missed measured formation enthalpies by 0.05 eV per atom and volumes by 1.5% on average. Its competing phases and elements may have used one too. Put on one zero, their energies agreed within 0.13 meV per atom in nine of ten, but about one magnetic run in fifty ended in another state."}, "notes": ["A learned potential took the relaxation's first steps, and DFT finished it. No distortion of lower symmetry was looked for, except any that an order of spins or orbitals brings, so the crystal may be unstable against one.", "The hull is built from a list of measured and predicted phases of these elements, in the same method. Most of those were relaxed by a learned potential and then loosely by DFT, which in a few left the potential's cell as it was.", "A label such as Ca1 counts that element's sites, in the structure's order.", "Our list of phases has no other structure of this formula, so none was compared.", "The gap in r²SCAN is typically 20 to 30% too narrow, by our tests."], "values": {"formation_energy_eV_per_atom": -0.824, "energy_above_hull_meV_per_atom": 79, "cohesive_energy_eV_per_atom": 5.4, "band_gap_eV": 1.12, "gap_is_direct": false, "least_direct_gap_eV": 1.15, "density_g_per_cm3": 2.56, "volume_Å3_per_atom": 17.47, "magnetic_order": "none", "dimensions_of_bonding": 3, "is_polar": true, "nearest_neighbours_Å": {"C–C": 1.33, "Ca–C": 2.46, "Ca–S": 2.71}, "neighbours": {"Ca1": "6 C at 2.46 to 2.83 Å and 1 S at 2.79 Å [2 more C at 3.03 Å]", "Ca2": "5 C (1 at 2.54, 3 at 2.73 and 1 at 2.81 Å) and 1 S at 2.73 Å [1 more C at 3.00 Å]", "Ca3": "1 C at 2.55 Å and 4 S (2 at 2.71 and 2 at 2.75 Å) [CaCS₄ square pyramid]", "C1 and C3": "1 C at 1.33 to 1.34 Å and 5 Ca at 2.55 to 2.83 Å", "C2": "2 C at 1.33 and 1.34 Å (176° apart) and 2 Ca at 2.46 and 2.54 Å", "S": "6 Ca at 2.71 to 2.79 Å"}, "shortest_distances_of_other_pairs_Å": {"Ca–Ca": 3.1}, "lowest_mixture_of_other_formulas": [{"formula": "Ca2C3", "space_group": "C2/m", "share_of_atoms": 0.714, "formation_energy_eV_per_atom": -0.28, "structure_is_from": "our own calculations"}, {"formula": "CaS", "space_group": "Fm-3m", "share_of_atoms": 0.286, "formation_energy_eV_per_atom": -2.461, "structure_is_from": "the Materials Project"}], "energy_above_that_mixture_meV_per_atom": 79}, "structure": {"cell": {"a": 5.466, "b": 5.386, "c": 8.433, "beta": 99.84}, "sites": [["Ca", "2a", 0, 0, 0], ["Ca", "2a", 0.156, 0, 0.6635], ["Ca", "2a", 0.5608, 0, 0.2959], ["C", "2a", 0.4798, 0, 0.9885], ["C", "2a", 0.5718, 0, 0.8511], ["C", "2a", 0.6781, 0, 0.7202], ["S", "2a", 0.071, 0, 0.3353]], "relaxed_in": "r²SCAN", "before_relaxation": {"source": "a calculated one from the Open Quantum Materials Database", "space_group": "Cm", "cell": {"a": 5.464, "b": 5.391, "c": 8.517, "beta": 99.77}, "sites": [["Ca", "2a", 0, 0, 0], ["Ca", "2a", 0.1542, 0, 0.6611], ["Ca", "2a", 0.5585, 0, 0.2907], ["C", "2a", 0.4794, 0, 0.9891], ["C", "2a", 0.5707, 0, 0.8518], ["C", "2a", 0.6794, 0, 0.7223], ["S", "2a", 0.0699, 0, 0.3346]]}}, "notes_on_the_results": {"notes": ["Through its 6 C and 1 S, Ca1 shares edges with 9 Ca, and corners with 8 Ca. Through its 5 C and 1 S, Ca2 shares edges with 5 Ca, and corners with 12 Ca (Ca–C/S–Ca 70 to 178°). Through its 1 C and 4 S, Ca3 shares edges with 8 Ca, and corners with 8 Ca (Ca–S–Ca 97 to 166°).", "The formation energy is relative to fcc Ca, graphite and orthorhombic S₈.", "The relaxed crystal is itself among the listed phases, one from OQMD.", "No moments survive from a start with parallel spins.", "The band gap is indirect, from a point near k = (0.18, 0, −0.4) to the zone-boundary point k = (0, 0, 0.5). At their nearest, the two edges' k-points lie 0.24 Å⁻¹ apart. The least direct gap lies at the zone-boundary point k = (0, 0, 0.5). Here k is in the reciprocal axes of the conventional cell."]}, "run_times": {"relaxation_and_ground_state": ["The learned potential PET-MAD, first guess at the structure, which DFT may not use (7 atoms): 11 s on 4 vCPUs (Intel Xeon).", "r²SCAN single point, 2 runs (7 atoms): 13 s (96 k-points, spin-polarised) and 15 s (384 k-points) on 4 vCPUs (AMD EPYC).", "r²SCAN relaxation (7 atoms, 96 k-points, 5 steps): 13 s on 4 vCPUs (AMD EPYC).", "r²SCAN single point with band energies, 2 runs (7 atoms, 96 k-points): 10 s (bands at 16 k-points) and 22 s (bands at 166 k-points) on 4 vCPUs (AMD EPYC).", "Together these used 5.6 vCPU-minutes."]}}